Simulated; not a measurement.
{"material": "amorphous SiO₂/largely crystalline HfO₂ with an oxide layer of 50% Gd and 50% La, at 10.9×10¹⁴ cations/cm²", "family": "thinner and thicker dipole layers between amorphous silica and largely crystalline hafnia", "design": {"dopant": "Gd", "codopant": "La", "share": 50, "cations": 12}, "added_cations_1e14_per_cm2": {"Gd": 5.44, "La": 5.44}, "method": "Learned potentials made this structure. NEP89 quenched the two films, and PET-MAD relaxed them, and then, with every mass set to 25 u, melted the middle of the stack at 5000 K, held it at 3200 K for 4.5 ps, cooled it to 1400 K in 9 ps and then to 100 K, and relaxed it. r²SCAN in VASP at 420 eV (PAW, Γ point, dipole correction) then relaxed it for up to 12 steps, towards 0.12 eV/Å. Atoms tagged 0 stayed where the potentials put them, and those tagged 2 moved as one body. A threshold shift is the vacuum step of a blank, which is the same stack with a layer of HfO₂, less this stack's. The learned potential is poor for open 4f shells, so it melted Y in place of Gd, and only the DFT relaxation tells the two apart. There Gd is trivalent, with its 4f electrons held in the core, so their levels are left out of the gap. Our DFT code has no PAW file of Eu, Gd or Yb with 4f in the core, so VASP calculated these cells. The undoped ones are our DFT code's. The blank's layer has as many cations as this one. What HSE06 adds to the blank is taken from a blank with eight. No cell was tested for whether bonds still join the silica to the hafnia.", "check_against_measurements": "At this dose the method failed its check. With La, Al and Y, mean shifts from the blank were 0.37 V off, where predicting no shift gives 0.29, though the three came out in the measured order. From the stack with no layer, which wasn't the check's zero, they were 0.20 V off. The measured values were interpolated or scaled from other doses, and the other elements and quantities are unchecked at this one. Measured with Gd alone, in other stacks: about −0.35 V from a cap of unknown dose, though +0.11 V without the gate's silicon overlayer (Caraveo-Frescas et al., Applied Physics Letters, 2012). Measured with La alone, in other stacks: −55 mV for each 10¹⁴/cm² (Suarez-Segovia et al., IEEE Electron Device Letters), and −0.35 V from a cap of unknown dose (Sato et al., VLSI Symposium 2008).", "limits": "There is no silicon channel, gate metal or fixed charge, and the layer was put at the interface by hand. The potentials have no explicit long-range electrostatics. PET-MAD's energies favour large dipoles more than r²SCAN's do, so it probably exaggerates differences between layers. The slab's free faces can set its gap. The melt's height is fixed by an assumed volume for each oxide, which the added thickness mostly repeats.", "note": "This is one small glass. Its step scatters from glass to glass by 0.6 to 1.2 V, depending on the layer, so only the mean of many is a prediction. A state's shares are of its weight inside VASP's PAW spheres, and another division would give other shares.", "zero_of_the_shifts": "The blank only adds HfO₂ to HfO₂, which should shift nothing, yet its vacuum step lies 0.41 ± 0.05 V from that of the stack with no layer, for an unknown cause. So the zero of these shifts is unsure by about that much, and those from the blank were mostly more negative than the measured ones.", "threshold_shift_of_all_cells_V": {"mean": -0.717, "standard_error": 0.077, "cells": 127, "mean_from_the_stack_with_no_layer": -0.307}, "r2SCAN": {"vacuum_step_hafnia_less_silica_eV": -0.887, "slab_gap_eV": 4.152, "highest_filled_state_shares": {"O": 0.94, "Si": 0.0, "Hf": 0.04, "Gd": 0.01, "La": 0.0}, "lowest_empty_state_shares": {"O": 0.08, "Si": 0.0, "Hf": 0.07, "Gd": 0.06, "La": 0.79}, "threshold_shift_V": 0.143, "largest_force_left_eV_per_angstrom": 0.47, "dopants": {"Gd": {"effective_coordination_number": 5.49, "oxygen_bond_angstrom": 2.313, "share_of_its_oxygens_on_Si": 0.32, "share_of_its_oxygens_on_Hf": 0.71}, "La": {"effective_coordination_number": 5.81, "oxygen_bond_angstrom": 2.467, "share_of_its_oxygens_on_Si": 0.55, "share_of_its_oxygens_on_Hf": 0.45}}, "Si_O_Si_bridges": 40, "oxygens_on_one_Si": 16, "O_O_bonds": 0}, "structure_from_the_learned_potentials": {"cell_angstrom": [10.5, 10.5, 31.0], "elements": "O O O Si O Si O Si O O O Si Si O Si O Si O O Si O O O Si Si O O O Si Si O Si O Si O Si O Si O Si O O Si O Si O O O O Si O O O O O O O O O O Si O Si O Si O O O O O Si O Hf Hf O Hf O O O O O O Hf O Hf Hf O Hf O Hf O O O O O Hf Hf Hf O O Hf O Hf O O O O Hf Hf O O O Hf O O O Hf O O Hf O O O Hf O O O O O O Hf O Hf O O O Hf O O Hf O O Hf O Gd O O O O O La O O O O La O Gd O Gd O O Gd O O Gd Gd La La O O La O La", "tags": "111010011010001111101001000000111001010101100100101101010011110010001110222112122122121111221112111212121121212122121122212221212111212212121221111111111111111111111111111111", "positions_angstrom": [[2.499, 6.025, 10.133], [4.609, 0.365, 10.008], [6.805, 7.249, 10.272], [3.048, 6.274, 8.619], [9.542, 7.146, 10.214], [3.704, 4.766, 6.154], [3.866, 1.414, 7.664], [4.836, 1.174, 11.421], [0.207, 3.191, 14.037], [5.513, 8.206, 5.539], [3.55, 4.577, 11.909], [8.765, 9.824, 6.472], [5.03, 0.634, 8.481], [2.208, 0.648, 5.715], [2.571, 0.702, 13.497], [3.414, 1.203, 12.198], [5.602, 6.793, 9.199], [0.178, 2.763, 11.524], [8.847, 1.884, 9.855], [8.962, 6.721, 6.663], [5.522, 8.346, 17.388], [8.94, 5.704, 7.943], [10.147, 10.12, 5.627], [2.978, 6.142, 11.688], [7.987, 1.631, 8.458], [7.657, 6.452, 5.692], [0.04, 3.918, 9.1], [5.44, 9.821, 7.59], [5.764, 9.775, 5.983], [8.961, 4.293, 8.739], [5.224, 2.742, 11.021], [8.806, 8.752, 15.501], [0.892, 1.259, 9.462], [3.611, 1.467, 6.064], [2.461, 5.691, 5.551], [10.175, 8.571, 10.707], [8.666, 0.412, 7.662], [6.028, 4.483, 14.205], [1.766, 6.825, 7.798], [0.651, 10.16, 9.238], [6.324, 6.992, 7.736], [8.181, 4.818, 10.104], [5.051, 4.322, 11.285], [6.371, 1.542, 8.531], [6.106, 6.777, 6.131], [8.959, 1.411, 13.156], [8.414, 3.063, 7.809], [5.112, 5.533, 5.728], [1.257, 9.004, 10.281], [1.471, 6.856, 6.189], [9.259, 7.422, 14.733], [2.838, 9.704, 14.0], [4.819, 0.511, 5.387], [4.237, 7.132, 12.035], [8.879, 8.308, 7.068], [5.27, 5.301, 9.949], [3.632, 4.993, 7.774], [3.628, 3.132, 5.741], [7.44, 9.419, 14.851], [6.422, 5.996, 14.792], [10.41, 2.001, 12.959], [9.459, 4.25, 21.687], [1.202, 9.896, 6.134], [1.726, 8.403, 5.654], [8.218, 6.352, 10.701], [1.096, 9.805, 7.738], [4.09, 7.516, 8.817], [7.354, 10.024, 5.655], [7.276, 3.481, 14.524], [1.822, 6.282, 12.81], [10.406, 2.457, 9.972], [10.402, 6.494, 5.921], [4.092, 9.415, 25.179], [9.349, 9.41, 25.191], [5.238, 0.662, 25.613], [2.985, 9.337, 21.488], [9.441, 0.401, 21.554], [0.312, 2.41, 23.794], [9.299, 7.812, 20.974], [5.564, 5.914, 23.794], [5.235, 4.164, 25.608], [8.751, 5.357, 16.805], [4.088, 5.911, 25.178], [8.094, 2.41, 23.608], [5.73, 0.598, 20.12], [1.43, 0.662, 24.076], [4.284, 7.683, 21.677], [6.515, 10.094, 16.88], [10.049, 10.267, 18.625], [3.94, 4.542, 18.607], [0.315, 9.411, 23.796], [8.09, 5.913, 23.607], [1.698, 9.485, 19.908], [8.077, 1.066, 16.764], [1.78, 5.024, 19.163], [1.424, 7.66, 24.072], [0.282, 5.262, 17.451], [2.922, 2.378, 21.477], [6.901, 7.597, 21.913], [2.798, 0.666, 25.551], [0.409, 0.602, 20.25], [10.492, 7.656, 25.606], [5.592, 7.744, 20.161], [5.234, 7.662, 25.609], [2.713, 1.833, 14.653], [6.902, 0.668, 21.951], [8.053, 0.662, 25.569], [8.232, 5.895, 21.247], [4.089, 2.411, 25.181], [4.181, 0.812, 21.37], [2.837, 5.908, 23.589], [4.154, 6.475, 19.299], [1.426, 4.16, 24.074], [2.843, 9.422, 23.591], [10.363, 3.224, 17.531], [5.57, 9.414, 23.799], [8.119, 2.523, 21.489], [9.518, 2.376, 19.943], [2.795, 4.163, 25.547], [9.346, 2.407, 25.19], [0.31, 5.909, 23.79], [1.679, 4.104, 21.875], [8.049, 7.662, 25.564], [6.68, 4.162, 24.09], [10.491, 4.158, 25.608], [2.184, 0.326, 17.172], [2.842, 2.409, 23.59], [6.884, 2.253, 19.888], [2.795, 7.664, 25.541], [6.976, 9.446, 19.902], [8.178, 9.359, 21.587], [3.099, 3.65, 17.064], [9.344, 5.908, 25.19], [4.34, 9.356, 19.79], [8.048, 4.161, 25.564], [8.098, 9.419, 23.608], [0.33, 3.941, 20.222], [10.496, 0.659, 25.611], [1.707, 7.744, 21.949], [6.684, 0.663, 24.093], [10.115, 9.714, 15.532], [5.569, 2.412, 23.8], [6.679, 7.663, 24.091], [5.469, 0.542, 15.525], [6.753, 6.448, 17.161], [0.812, 5.442, 15.557], [0.979, 0.754, 13.075], [9.963, 8.713, 12.267], [7.152, 6.515, 19.513], [5.378, 0.789, 18.12], [2.813, 8.814, 17.973], [4.661, 3.87, 14.707], [1.688, 0.612, 21.971], [0.807, 7.307, 17.762], [6.996, 4.247, 21.867], [6.255, 7.612, 12.924], [9.617, 9.741, 9.697], [3.824, 1.662, 16.515], [8.226, 8.428, 17.037], [2.84, 6.044, 21.323], [8.123, 6.374, 12.309], [6.004, 4.79, 12.543], [7.099, 1.162, 14.064], [5.808, 4.544, 17.775], [1.601, 2.227, 19.949], [9.639, 8.06, 18.797], [0.008, 0.953, 16.848], [0.97, 8.365, 13.823], [7.904, 3.129, 17.906], [9.633, 5.448, 19.42], [4.03, 3.643, 20.376], [9.176, 5.126, 14.364], [5.956, 0.493, 12.341], [2.39, 4.199, 14.377]]}, "structure_after_r2SCAN": {"cell_angstrom": [10.5, 10.5, 31.0], "elements": "O O O Si O Si O Si O O O Si Si O Si O Si O O Si O O O Si Si O O O Si Si O Si O Si O Si O Si O Si O O Si O Si O O O O Si O O O O O O O O O O Si O Si O Si O O O O O Si O Hf Hf O Hf O O O O O O Hf O Hf Hf O Hf O Hf O O O O O Hf Hf Hf O O Hf O Hf O O O O Hf Hf O O O Hf O O O Hf O O Hf O O O Hf O O O O O O Hf O Hf O O O Hf O O Hf O O Hf O Gd O O O O O La O O O O La O Gd O Gd O O Gd O O Gd Gd La La O O La O La", "tags": "111010011010001111101001000000111001010101100100101101010011110010001110222112122122121111221112111212121121212122121122212221212111212212121221111111111111111111111111111111", "positions_angstrom": [[2.51, 6.062, 10.13], [4.524, 0.3, 9.958], [6.815, 7.328, 10.163], [3.048, 6.274, 8.619], [9.556, 7.147, 10.172], [3.704, 4.766, 6.154], [3.866, 1.414, 7.664], [4.676, 1.065, 11.394], [-0.045, 3.169, 14.095], [5.513, 8.206, 5.539], [3.626, 4.781, 11.93], [8.765, 9.824, 6.472], [5.03, 0.634, 8.481], [2.208, 0.648, 5.715], [2.364, 0.741, 13.547], [3.286, 0.894, 12.206], [5.588, 6.794, 9.187], [0.192, 2.854, 11.516], [8.863, 1.895, 9.848], [8.962, 6.721, 6.663], [5.312, 8.807, 17.186], [8.94, 5.704, 7.943], [10.147, 10.12, 5.627], [3.101, 6.356, 11.623], [7.987, 1.631, 8.458], [7.657, 6.452, 5.692], [0.04, 3.918, 9.1], [5.44, 9.821, 7.59], [5.764, 9.775, 5.983], [8.961, 4.293, 8.739], [4.944, 2.674, 11.02], [8.581, 9.151, 15.326], [0.91, 1.262, 9.486], [3.611, 1.467, 6.064], [2.461, 5.691, 5.551], [10.226, 8.548, 10.705], [8.666, 0.412, 7.662], [5.853, 4.668, 14.091], [1.766, 6.825, 7.798], [0.672, 10.159, 9.247], [6.324, 6.992, 7.736], [8.174, 4.846, 10.093], [5.034, 4.284, 11.245], [6.371, 1.542, 8.531], [6.106, 6.777, 6.131], [8.754, 1.568, 12.885], [8.414, 3.063, 7.809], [5.112, 5.533, 5.728], [1.295, 8.986, 10.251], [1.471, 6.856, 6.189], [8.837, 7.746, 14.59], [2.511, 9.874, 14.43], [4.819, 0.511, 5.387], [4.376, 7.339, 11.818], [8.879, 8.308, 7.068], [5.309, 5.276, 9.922], [3.632, 4.993, 7.774], [3.628, 3.132, 5.741], [7.194, 9.756, 14.664], [6.119, 6.245, 14.473], [10.249, 2.065, 12.893], [9.053, 4.959, 21.05], [1.202, 9.896, 6.134], [1.726, 8.403, 5.654], [8.18, 6.414, 10.612], [1.096, 9.805, 7.738], [4.09, 7.516, 8.817], [7.354, 10.024, 5.655], [7.098, 3.776, 14.686], [1.972, 6.557, 12.754], [10.422, 2.47, 9.969], [10.402, 6.494, 5.921], [3.735, 10.056, 24.611], [8.992, 10.052, 24.623], [4.882, 1.304, 25.045], [2.6, 9.972, 20.891], [9.202, 0.808, 20.904], [-0.045, 3.052, 23.226], [8.924, 8.382, 20.444], [5.207, 6.555, 23.226], [4.878, 4.806, 25.04], [8.515, 5.708, 16.425], [3.731, 6.553, 24.61], [7.738, 3.052, 23.04], [5.419, 1.257, 19.696], [1.073, 1.304, 23.508], [3.925, 8.37, 21.052], [6.349, 10.53, 16.665], [9.857, 11.044, 17.967], [3.606, 5.196, 18.087], [-0.042, 10.053, 23.228], [7.733, 6.555, 23.039], [1.298, 10.004, 19.302], [7.793, 1.473, 16.195], [1.518, 5.644, 18.671], [1.067, 8.302, 23.504], [0.094, 5.813, 17.008], [2.579, 3.024, 20.934], [6.528, 8.262, 21.368], [2.441, 1.308, 24.984], [0.099, 1.285, 19.639], [10.135, 8.298, 25.038], [5.255, 8.396, 19.546], [4.877, 8.304, 25.041], [2.509, 2.107, 14.42], [6.617, 1.299, 21.411], [7.696, 1.304, 25.001], [7.853, 6.6, 20.758], [3.732, 3.053, 24.613], [3.841, 1.472, 20.875], [2.48, 6.55, 23.021], [3.823, 7.101, 18.719], [1.069, 4.802, 23.506], [2.486, 10.064, 23.023], [10.214, 3.81, 17.221], [5.213, 10.056, 23.231], [7.741, 3.261, 20.971], [9.205, 2.976, 19.53], [2.438, 4.805, 24.979], [8.989, 3.049, 24.623], [-0.048, 6.55, 23.223], [1.293, 4.723, 21.336], [7.692, 8.304, 24.996], [6.323, 4.804, 23.522], [10.134, 4.8, 25.04], [2.121, 1.038, 16.877], [2.485, 3.051, 23.022], [6.546, 2.929, 19.416], [2.438, 8.306, 24.973], [6.628, 10.101, 19.342], [7.829, 9.961, 21.022], [2.7, 4.374, 16.507], [8.987, 6.55, 24.622], [3.999, 10.07, 19.247], [7.691, 4.803, 24.996], [7.741, 10.061, 23.04], [-0.001, 4.574, 19.666], [10.139, 1.301, 25.043], [1.343, 8.379, 21.387], [6.327, 1.305, 23.525], [9.918, 10.052, 15.273], [5.212, 3.054, 23.232], [6.322, 8.305, 23.523], [5.167, 0.768, 15.275], [6.608, 6.858, 16.836], [0.48, 5.883, 15.012], [0.792, 0.81, 13.058], [9.996, 8.654, 12.259], [6.711, 6.958, 19.113], [5.309, 1.463, 17.697], [2.779, 9.456, 17.239], [4.508, 3.935, 14.512], [1.357, 1.246, 21.382], [0.787, 7.867, 16.974], [6.601, 4.883, 21.393], [6.305, 8.137, 12.743], [9.642, 9.748, 9.728], [3.831, 2.336, 16.181], [8.073, 8.925, 16.893], [2.52, 6.665, 20.755], [7.987, 6.518, 12.203], [6.107, 4.517, 12.453], [6.907, 1.5, 13.914], [5.469, 4.964, 17.29], [1.304, 2.903, 19.41], [9.879, 8.771, 18.43], [0.087, 1.594, 16.147], [0.773, 8.283, 14.042], [7.666, 3.474, 17.357], [9.538, 6.238, 18.83], [3.694, 4.294, 19.852], [8.878, 5.366, 14.098], [5.872, 0.377, 12.227], [2.168, 4.466, 14.105]]}, "run_times": ["melt and quench of 2 cells with the learned potential PET-MAD, 64 runs (174 atoms): 2,532 to 4,941 s each on 4 vCPUs (AMD EPYC, Intel Xeon).", "r²SCAN relaxation in VASP, 127 runs (174 atoms): 2,236 to 8,205 s each on 16 vCPUs (AMD EPYC, Intel Xeon).", "HSE06 single point in VASP, 4 runs (174 atoms): 1,864 to 2,504 s each on 16 vCPUs (AMD EPYC, Intel Xeon)."]}